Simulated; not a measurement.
{"formula": "Y2Ni2Cu", "space_group": "Immm", "property": "relaxed structure and formation energy", "method": {"name": "r²SCAN", "program": "dft", "known_error": "On alloys and other crystals with few anions or none in our tests, it missed measured formation enthalpies by 0.05 eV per atom and volumes by 1.5% on average. Its competing phases and elements may have used one too. Put on one zero, their energies agreed within 0.13 meV per atom in nine of ten, but about one magnetic run in fifty ended in another state."}, "notes": ["A learned potential took the relaxation's first steps, and DFT finished it. No distortion of lower symmetry was looked for, except any that an order of spins or orbitals brings, so the crystal may be unstable against one.", "The hull is built from a list of measured and predicted phases of these elements, in the same method. Most of those were relaxed by a learned potential and then loosely by DFT, which in a few left the potential's cell as it was.", "In our tests the cohesive energies of 22 transition metals missed by 0.4 eV per atom on average, and a compound carries its elements' errors in proportion.", "The states at the Fermi level are averaged over about 0.1 eV.", "The formation energy is relative to hcp Y (ferromagnetic in r²SCAN, unlike the real metal; the moments lower it by about 40 meV per atom), ferromagnetic fcc Ni and fcc Cu.", "Our list of phases has no other structure of this formula, so none was compared."], "structure": {"cell": {"a": 4.148, "b": 5.281, "c": 8.106}, "sites": [["Y", "4i", 0, 0, 0.2973], ["Ni", "4g", 0, 0.2673, 0], ["Cu", "2b", 0, 0.5, 0.5]], "relaxed_in": "r²SCAN", "before_relaxation": {"source": "a calculated one from the Alexandria database", "space_group": "Immm", "cell": {"a": 4.171, "b": 5.341, "c": 8.157}, "sites": [["Y", "4i", 0, 0, 0.2965], ["Ni", "4g", 0, 0.2698, 0], ["Cu", "2b", 0, 0.5, 0.5]]}}, "values": {"formation_energy_eV_per_atom": -0.338, "energy_above_hull_meV_per_atom": 0, "cohesive_energy_eV_per_atom": 4.63, "band_gap_eV": 0.0, "states_at_fermi_level_per_eV_per_atom": 0.56, "unenhanced_sommerfeld_coefficient_mJ_per_K2_per_mol_of_atoms": 1.31, "density_g_per_cm3": 6.71, "volume_Å3_per_atom": 17.75, "magnetic_order": "none", "dimensions_of_bonding": 3, "is_polar": false, "nearest_neighbours_Å": {"Ni–Ni": 2.46, "Ni–Cu": 2.51, "Y–Ni": 2.79}, "neighbours": {"Y": "6 Ni (2 at 2.79 and 4 at 2.92 Å), 4 Cu (2 at 3.11 and 2 at 3.18 Å) and 5 Y (1 at 3.29 and 4 at 3.44 Å)", "Ni": "2 Ni at 2.46 and 2.82 Å, 2 Cu at 2.51 Å and 6 Y (2 at 2.79 and 4 at 2.92 Å)", "Cu": "4 Ni at 2.51 Å and 8 Y (4 at 3.11 and 4 at 3.18 Å) [icosahedron]"}, "lowest_mixture_of_other_formulas": [{"formula": "Y3Ni3Cu", "space_group": "Cmcm", "share_of_atoms": 0.72, "formation_energy_eV_per_atom": -0.346, "structure_is_from": "Alexandria"}, {"formula": "YCu2", "space_group": "Imma", "share_of_atoms": 0.146, "formation_energy_eV_per_atom": -0.244, "structure_is_from": "the Materials Project"}, {"formula": "Y15Ni32", "space_group": "F-43m", "share_of_atoms": 0.134, "formation_energy_eV_per_atom": -0.371, "structure_is_from": "the Materials Project"}], "energy_above_that_mixture_meV_per_atom": -4}, "notes_on_the_results": {"notes": ["The relaxed crystal is itself among the listed phases, one from Alexandria.", "No lower state came from starting with parallel or opposed spins."]}, "run_times": {"relaxation_and_ground_state": ["The learned potential PET-OMat, first guess at the structure, which DFT may not use (5 atoms): 7 s on 4 vCPUs (Intel Xeon).", "r²SCAN single point, 9 runs: from 6 s (5 atoms, 432 k-points, light settings) to 23 s (10 atoms, 216 k-points, spin-polarised, light settings) on 4 vCPUs (AMD EPYC), summing to 2.2 min.", "r²SCAN single point, 2 runs (10 atoms, 216 k-points, spin-polarised, light settings): 14 s each on 16 vCPUs (AMD EPYC).", "r²SCAN relaxation (5 atoms, 576 k-points, 6 steps): 23 s on 4 vCPUs (AMD EPYC).", "r²SCAN single point with band energies (5 atoms, 576 k-points, bands at 356 k-points): 20 s on 4 vCPUs (AMD EPYC).", "Together these used 19 vCPU-minutes."]}}